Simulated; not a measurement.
{"material": "amorphous Zr₅₄La₂₇Ti₁₉ oxide", "nominal_atomic_percent": {"La": 9.42, "O": 65.1, "Ti": 6.63, "Zr": 18.85}, "how_its_cells_were_made": "The learned potential PET-MAD-S 1.6 cooled 6 melts of about 101 atoms (starting temperature 3900 to 4200 K) at 86 to 93 K/ps, with its pressure corrected to DFT's, to 45% of their starting temperature, and then to 300 K in a few ps. VASP, in r²SCAN+rVV10 without spin, then relaxed each glass's atoms and volume at 0 K. Springs kept the hot anions from pairing. So fast a quench leaves more disorder than a real glass has, and the composition may really crystallise or unmix.", "cell": "Number 2 of 6. One cell's values scatter about the glass's.", "atoms_in_the_cell": {"La": 10, "O": 65, "Ti": 6, "Zr": 19}, "structure": {"method": "A learned potential's quench, last relaxed in r²SCAN+rVV10 by our DFT code.", "cubic_cell_side_angstrom": 11.058, "positions_angstrom": {"La": [[4.19, 1.14, 6.56], [3.66, 8.55, 3.4], [1.35, 2.09, 1.92], [4.36, 8.32, 7.12], [0.74, 0.41, 9.34], [8.57, 5.64, 7.23], [1.26, 4.23, 8.73], [3.14, 8.71, 10.85], [1.45, 5.74, 5.25], [3.87, 4.99, 1.0]], "O": [[3.26, 2.42, 0.42], [9.65, 10.38, 0.19], [5.33, 2.73, 8.33], [3.59, 4.33, 9.42], [10.51, 0.26, 2.33], [8.04, 10.28, 5.43], [6.04, 1.42, 4.92], [10.34, 7.8, 0.98], [7.48, 6.59, 3.64], [7.98, 9.48, 9.08], [2.62, 1.87, 8.6], [10.06, 2.69, 1.83], [5.63, 3.02, 11.0], [1.74, 1.1, 5.71], [6.81, 4.75, 9.08], [5.34, 7.59, 5.06], [0.88, 9.89, 3.68], [0.64, 3.28, 4.03], [5.41, 6.73, 8.61], [4.73, 7.62, 1.4], [0.58, 6.09, 7.56], [3.34, 6.18, 3.76], [10.56, 9.73, 5.93], [2.48, 6.42, 11.04], [7.97, 3.3, 3.75], [8.49, 6.72, 9.57], [9.88, 1.45, 4.96], [1.9, 8.02, 6.03], [8.97, 3.43, 9.14], [8.18, 0.53, 3.2], [4.65, 0.65, 10.12], [1.7, 3.76, 6.44], [5.4, 10.46, 7.69], [3.8, 5.78, 6.51], [6.19, 2.03, 2.28], [0.3, 2.52, 10.53], [10.86, 2.47, 7.56], [5.62, 8.85, 10.27], [10.67, 6.04, 3.03], [4.37, 3.44, 5.25], [6.82, 11.01, 0.6], [6.07, 9.35, 3.28], [10.9, 5.37, 10.65], [1.64, 4.52, 1.71], [3.6, 10.1, 5.4], [7.74, 7.93, 0.73], [1.76, 8.18, 1.79], [0.56, 8.86, 10.05], [10.05, 8.24, 8.17], [8.03, 2.64, 0.33], [7.47, 1.31, 9.04], [4.3, 10.25, 1.49], [8.05, 2.39, 6.53], [5.37, 4.35, 3.02], [3.69, 1.69, 2.93], [6.41, 5.12, 6.33], [9.93, 4.75, 5.45], [9.7, 0.22, 8.11], [9.03, 8.75, 3.37], [2.85, 7.79, 8.75], [1.59, 10.88, 0.54], [7.9, 7.83, 6.49], [8.79, 4.93, 1.67], [1.66, 10.09, 7.7], [6.31, 5.43, 0.63]], "Ti": [[9.08, 1.93, 7.92], [3.92, 2.45, 9.68], [0.58, 2.49, 5.79], [6.92, 2.99, 9.66], [5.03, 2.55, 3.79], [7.9, 1.73, 4.76]], "Zr": [[5.0, 5.53, 4.8], [8.73, 0.83, 1.34], [1.05, 8.03, 8.02], [9.91, 4.13, 3.56], [1.58, 10.07, 5.63], [6.65, 6.76, 10.2], [9.87, 3.72, 0.01], [6.32, 10.64, 9.43], [8.9, 7.0, 2.29], [0.36, 9.67, 1.46], [6.13, 9.12, 1.33], [4.8, 1.09, 1.12], [7.24, 8.39, 4.62], [9.84, 10.55, 4.17], [0.88, 6.29, 1.13], [5.05, 4.87, 7.86], [9.5, 8.49, 10.17], [8.89, 9.56, 7.17], [6.98, 3.89, 1.75]]}}, "density": {"method": "The volume that VASP's r²SCAN+rVV10 gave after the learned potential's quench.", "known_error": "It was 4% from the measured density (root mean square) in 45 oxide glasses and dense films.", "g_per_cm3": 5.46}, "thermal_conductivity": {"method": "Calculated by the harmonic theory of Allen and Feldman, in r²SCAN+rVV10 without spin, by our plane-wave PAW DFT code. That relaxed the cell's atoms again at its volume, to 0.003 eV/Å, and found its force constants by perturbation theory, at 500 eV and Γ. They were interpolated to 4×4×4 wavevectors, with the long-ranged forces of the Born charges. A mode's diffusivity sums its couplings to the others by the heat flux, and we gave that sum's delta function a Gaussian's standard deviation of 1.1 meV, which is four spacings of the lower half of the modes. The modes have Bose–Einstein statistics, and the structure is frozen at every temperature. Anharmonicity, the long free paths of sound waves, any electrons' heat and a film's interfaces are left out.", "known_error": "It usually reads low, and it failed its check on films. For about 55 bulk oxide glasses at room temperature, it gave a median 0.8 of the measured value, and 0.65 to 1.1 for eight in ten. About a quarter of those were measured as diffusivities, which we multiplied by our own heat capacities. For 19 oxide and nitride films the median was 0.8 too, but that range was 0.5 to 1.6, and it predicted the changes between one laboratory's films no better than assuming none. In–Zn and In–Ga–Zn oxides read 0.45 to 0.75, and no oxide of Hf or Zr could be checked. Other temperatures are nearly unchecked, and the cold values can be much lower still, as Si₃N₄'s was at 100 K.", "at_300_k_w_per_m_k": 0.825, "along_x_y_and_z_at_300_k_w_per_m_k": [0.759, 0.813, 0.905], "by_temperature_w_per_m_k": {"100 K": 0.396, "150 K": 0.56, "200 K": 0.681, "250 K": 0.766, "300 K": 0.825, "400 K": 0.898, "500 K": 0.938, "600 K": 0.961}}, "dielectric_response": {"method": "Perturbation theory in r²SCAN+rVV10 by our DFT code, on a shifted 2×2×2 mesh, with the ions' part from the harmonic modes at Γ. One soft mode can dominate that part in a cell.", "known_error": "These weren't themselves checked against measurements. In 356 oxide cells both constants were a median 2% above those of a method in VASP, whose static constant erred by about 25% against measured oxides. That one was 1.6 to 1.8 times too high for five of nine films with much La or Zr, and only 0.4 to 0.6 of the four highest measured constants, those of Nb₂O₅, SrTa₂O₆, LaLuO₃ and a bismuth borate.", "electronic_dielectric_constant": 4.57, "static_dielectric_constant": 24.9, "mean_born_charges_e": {"La": 4.34, "O": -2.57, "Ti": 4.68, "Zr": 5.02}}, "run_times": ["r²SCAN+rVV10 relaxation, perturbation theory with a field and Allen–Feldman sums in our DFT code (100 atoms): 592 s on 16 vCPUs (AMD EPYC)."]}